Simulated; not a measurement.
{"series": "Capture at the (+1/0) level of S_Ge in germanium, alone and with a neighbouring defect", "what_changes": "the neighbour", "about": "These values are gathered from the members' own records, and the series may have further members that aren't given here. A pair of members is compared in the methods that have both. The methods disagree on it if two put it in opposite orders, each by more than any stated margin, and it's otherwise too close to tell if one is within that margin. Signs are counted likewise. A percentage is null where the mean size is within the margin. Agreement between methods doesn't show that they're right.", "quantities": [{"quantity": "the level above the valence band, in eV", "methods_and_checks": ["DFT, in supercells of 120 to 224 sites, with the screened hybrid HSE06, r²SCAN with 1/ε∞ of exact exchange (DD-r²SCAN), the middle-range hybrid HISS and plain r²SCAN. Each has its own band edges and its own curves, along the line between the two charges' minima. A small v is a vacancy. HSE06's levels passed their lab check, missing 55 measured ones, mostly in Si, Ge and GaN, by 0.13 eV on average (10% of the gap), while HISS's and r²SCAN's failed it. HSE06's differences within a host missed by 0.14 eV, nearly their own mean size, its only three in oxides were about 0.4 eV too shallow, and no gate oxide or silicon nitride was checked."], "members": [{"member": "S_Ge", "note": "Its own record has further notes. In S_Ge(0), S has left its site.", "DD-r²SCAN": 0.42, "HISS": 0.57, "r²SCAN": 0.33}, {"member": "B_Ge–S_Ge", "note": "Its own record has further notes.", "HISS": 0.52}, {"member": "C_Ge–S_Ge", "DD-r²SCAN": 0.24, "HISS": 0.5, "r²SCAN": 0.09}, {"member": "S_Ge–O_i", "note": "Its own record has further notes. In S_Ge–O_i(0), S has left its site."}, {"member": "Al_Ge–S_Ge", "note": "Its own record has further notes.", "DD-r²SCAN": 0.44, "HISS": 0.77}, {"member": "S_Ge–Si_Ge", "note": "Its own record has further notes. In S_Ge–Si_Ge(0), S has left its site.", "HISS": 0.63}, {"member": "Ga_Ge–S_Ge", "note": "Its own record has further notes.", "DD-r²SCAN": 0.48, "HISS": 0.82}, {"member": "In_Ge–S_Ge", "note": "Its own record has further notes.", "HISS": 0.8}, {"member": "S_Ge–Sn_Ge", "note": "Its own record has further notes. In S_Ge–Sn_Ge(0), S has left its site.", "HISS": 0.61}, {"member": "Bi_Ge–S_Ge", "note": "0 is never the stable charge. Its own record has further notes. In Bi_Ge–S_Ge(+1), S has left its site. In Bi_Ge–S_Ge(0), S has left its site.", "DD-r²SCAN": 0.61, "HISS": 0.91}]}, {"quantity": "the mean of the two charges' relaxation energies, in eV", "methods_and_checks": ["DFT, in supercells of 120 to 224 sites, with the screened hybrid HSE06, r²SCAN with 1/ε∞ of exact exchange (DD-r²SCAN), the middle-range hybrid HISS and plain r²SCAN. Each has its own band edges and its own curves, along the line between the two charges' minima. A small v is a vacancy. These missed their lab check: 20 in HSE06, mostly in GaN, were too large by 0.17 eV on average (53% of their mean), as an offset and not a factor, though changes within a host were good to 28%."], "members": [{"member": "S_Ge", "note": "Its own record has further notes. In S_Ge(0), S has left its site. HSE06's and DD-r²SCAN's rest on an extended curve."}, {"member": "B_Ge–S_Ge", "note": "Its own record has further notes."}, {"member": "C_Ge–S_Ge"}, {"member": "S_Ge–O_i", "note": "Its own record has further notes. In S_Ge–O_i(0), S has left its site. r²SCAN's rests on an extended curve."}, {"member": "Al_Ge–S_Ge", "note": "Its own record has further notes."}, {"member": "S_Ge–Si_Ge", "note": "Its own record has further notes. In S_Ge–Si_Ge(0), S has left its site. HSE06's and DD-r²SCAN's rest on an extended curve."}, {"member": "Ga_Ge–S_Ge", "note": "Its own record has further notes."}, {"member": "In_Ge–S_Ge", "note": "Its own record has further notes."}, {"member": "S_Ge–Sn_Ge", "note": "Its own record has further notes. In S_Ge–Sn_Ge(0), S has left its site. HSE06's and DD-r²SCAN's rest on an extended curve."}, {"member": "Bi_Ge–S_Ge", "note": "0 is never the stable charge. Its own record has further notes. In Bi_Ge–S_Ge(+1), S has left its site. In Bi_Ge–S_Ge(0), S has left its site. HSE06's, DD-r²SCAN's and HISS's rest on an extended curve."}]}, {"quantity": "the classical barrier to capturing an electron, in eV, where the level is in the gap and the curves give one under 2.5", "methods_and_checks": ["DFT, in supercells of 120 to 224 sites, with the screened hybrid HSE06, r²SCAN with 1/ε∞ of exact exchange (DD-r²SCAN), the middle-range hybrid HISS and plain r²SCAN. Each has its own band edges and its own curves, along the line between the two charges' minima. A small v is a vacancy. These missed their lab check: half of 16 in HSE06 were 0.12 to 2.3 eV where the measured activation energy is under 0.09, so a high one doesn't show that the real capture is slow."], "members": [{"member": "S_Ge", "note": "Its own record has further notes. In S_Ge(0), S has left its site. HSE06's is not found, as the level stops moving. In HSE06 the carrier moves to other atoms on the way to the conduction band, and the curves follow it."}, {"member": "B_Ge–S_Ge", "note": "Its own record has further notes. HSE06's is not found, as the level stops moving. In HSE06 the carrier moves to other atoms on the way to the conduction band, and the curves follow it."}, {"member": "C_Ge–S_Ge"}, {"member": "S_Ge–O_i", "note": "Its own record has further notes. In S_Ge–O_i(0), S has left its site. HSE06's is not found, as the level stops moving. HISS's and r²SCAN's rest on an extended curve.", "r²SCAN": 0.0}, {"member": "Al_Ge–S_Ge", "note": "Its own record has further notes. HSE06's, DD-r²SCAN's, HISS's and r²SCAN's rest on an extended curve."}, {"member": "S_Ge–Si_Ge", "note": "Its own record has further notes. In S_Ge–Si_Ge(0), S has left its site. HSE06's is not found, as the level stops moving."}, {"member": "Ga_Ge–S_Ge", "note": "Its own record has further notes. HSE06's, DD-r²SCAN's and HISS's rest on an extended curve."}, {"member": "In_Ge–S_Ge", "note": "Its own record has further notes. HSE06's, DD-r²SCAN's and HISS's rest on an extended curve."}, {"member": "S_Ge–Sn_Ge", "note": "Its own record has further notes. In S_Ge–Sn_Ge(0), S has left its site. HSE06's is not found, as the level stops moving. In HSE06 the carrier moves to other atoms on the way to the conduction band, and the curves follow it."}, {"member": "Bi_Ge–S_Ge", "note": "0 is never the stable charge. Its own record has further notes. In Bi_Ge–S_Ge(+1), S has left its site. In Bi_Ge–S_Ge(0), S has left its site. HSE06's, DD-r²SCAN's and HISS's rest on an extended curve.", "DD-r²SCAN": 0.01, "HISS": 0.0}]}, {"quantity": "the classical barrier to capturing a hole, in eV, where the level is in the gap and the curves give one under 2.5", "methods_and_checks": ["DFT, in supercells of 120 to 224 sites, with the screened hybrid HSE06, r²SCAN with 1/ε∞ of exact exchange (DD-r²SCAN), the middle-range hybrid HISS and plain r²SCAN. Each has its own band edges and its own curves, along the line between the two charges' minima. A small v is a vacancy. These missed their lab check: half of 16 in HSE06 were 0.12 to 2.3 eV where the measured activation energy is under 0.09, so a high one doesn't show that the real capture is slow."], "members": [{"member": "S_Ge", "note": "Its own record has further notes. In S_Ge(0), S has left its site.", "DD-r²SCAN": 0.02, "HISS": 0.0}, {"member": "B_Ge–S_Ge", "note": "Its own record has further notes. DD-r²SCAN's rests on an extended curve.", "DD-r²SCAN": 0.0, "HISS": 0.06, "r²SCAN": 0.0}, {"member": "C_Ge–S_Ge", "note": "DD-r²SCAN's, HISS's and r²SCAN's rest on an extended curve.", "r²SCAN": 0.0}, {"member": "S_Ge–O_i", "note": "Its own record has further notes. In S_Ge–O_i(0), S has left its site. HISS's rests on an extended curve.", "DD-r²SCAN": 0.02, "HISS": 0.0}, {"member": "Al_Ge–S_Ge", "note": "Its own record has further notes."}, {"member": "S_Ge–Si_Ge", "note": "Its own record has further notes. In S_Ge–Si_Ge(0), S has left its site. HISS's rests on an extended curve.", "DD-r²SCAN": 0.02, "HISS": 0.0}, {"member": "Ga_Ge–S_Ge", "note": "Its own record has further notes."}, {"member": "In_Ge–S_Ge", "note": "Its own record has further notes."}, {"member": "S_Ge–Sn_Ge", "note": "Its own record has further notes. In S_Ge–Sn_Ge(0), S has left its site.", "HISS": 0.0}, {"member": "Bi_Ge–S_Ge", "note": "0 is never the stable charge. Its own record has further notes. In Bi_Ge–S_Ge(+1), S has left its site. In Bi_Ge–S_Ge(0), S has left its site. HSE06's, DD-r²SCAN's and HISS's rest on an extended curve."}]}]}